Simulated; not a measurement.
{"formula": "Na4CdUO6", "space_group": "C2/m", "property": "refractive index and optical absorption", "method": {"name": "r²SCAN by independent particles, moved to HSE06's gap, without excitons, local fields, phonons or spin–orbit coupling", "program": "dft", "known_error": "In our tests on 54 crystals with direct gaps over 1.2 eV, it missed the refractive index measured below the gap by 3% on average, while Abbe numbers were about a quarter too high, and absorption near the edge was often only half the measured."}, "notes": ["The onsets share the error of HSE06's gap. In our three tests on gaps that end in an empty f level, HSE06 without spin–orbit coupling lay 0 to 1.1 eV above the measured optical gap.", "Coordinates of k are in the reciprocal axes of the conventional cell.", "The remaining notes are on the crystal's structure and ground state.", "Where empty 5f levels set the gap, that in r²SCAN can be far narrower than a hybrid functional's, and we haven't tested it against measurement.", "With spin–orbit coupling a gap in r²SCAN is usually too narrow, so it needn't be nearer the real one than the gap without."], "caution": "Some of these results are doubtful; see the notes after them.", "structure": {"cell": {"a": 5.683, "b": 10.219, "c": 5.651, "beta": 109.85}, "sites": [["Na", "4g", 0, 0.3211, 0], ["Na", "4h", 0, 0.1707, 0.5], ["Cd", "2a", 0, 0, 0], ["U", "2d", 0, 0.5, 0.5], ["O", "4i", 0.2804, 0, 0.7196], ["O", "8j", 0.2337, 0.3532, 0.7358]], "relaxed_in": "r²SCAN", "starting_structure": "a calculated one, made by putting other elements into a structure from the Materials Project or the Crystallography Open Database and relaxing it with the learned potential PET-OMat"}, "values": {"refractive_index_at_long_wavelengths": 1.88, "electronic_permittivity": 3.55, "refractive_index_at_589_nm": 1.93, "refractive_index_at_589_nm_by_polarisation": {"along b": 1.87, "nearly perpendicular to the ab plane": 1.95, "at 4° from a": 1.95}, "birefringence_at_long_wavelengths": 0.074, "birefringence_at_589_nm": 0.08, "abbe_number": 28, "onset_of_direct_absorption_at_1_per_μm_eV": 3.94, "onset_above_band_gap_eV": 0.14, "onset_of_direct_absorption_at_10_per_μm_eV": 4.69, "direct_absorption_at_589_nm_per_μm": 0, "efficiency_of_an_ideal_solar_cell_0.5_μm_thick_by_direct_absorption_percent": 0.1}, "ground_state": {"method": "r²SCAN", "program": "dft", "energy_above_hull_meV_per_atom": 16, "magnetic_order": "none"}, "notes_on_the_results": {"notes": ["Every transition is moved up by 1.55 eV, which makes the least direct gap 3.82 eV, as in HSE06. That is also its band gap, to within 0.02 eV.", "The transition across r²SCAN's least direct gap, at a point near k = (0.42, 1, −0.29), is forbidden or nearly so: its Kane energy 2|p|²/m is under 0.01 eV. No transition at that point up to 3.0 eV higher has a mean Kane energy of 1 eV.", "Some polarisation reaches 1 per μm at 3.92 eV, and at 4.30 eV all of them do, a spread of 0.39 eV. The first polarisation lies at 23° from a and the last at 37° from c, 84° apart. In between, the strongest absorption falls back to 0.94 per μm, at 4.24 eV.", "Up to 11 eV, the mean ε₂, smoothed by 0.1 eV, has peaks of 2.2 at 4.8 eV, 3.5 at 5.3 eV, 7.5 at 7.6 eV and 4.1 at 8.5 eV.", "With an empty 5f shell, the real absorption can begin far under HSE06's gap. UO₃'s begins about 1 eV under it (Wei et al., Chem. Sci. 16, 6744, 2025), and uranyl salts absorb from 2.5 eV (Skrodzki et al., Sci. Rep. 8, 11629, 2018), though our HSE06 gives UO₂F₂ a gap of 5.0 eV. If p, d or f levels of uranium form a band edge, spin–orbit coupling mixes them, which can brighten a weak or forbidden transition, though not one that parity forbids, and can shrink the spread between polarisations. r²SCAN misplaces the f levels of uranium, so the transitions from or to them are unreliable.", "Spin–orbit coupling, which is left out, narrows the least direct gap by 0.12 eV, and may move the onsets by as much."]}, "run_times": {"this_property": ["HSE06 single point with band energies (12 atoms, 4×4×4 k-mesh, bands at 3 k-points): 72 s on 16 vCPUs (Intel Xeon).", "r²SCAN single point with independent-particle optics (12 atoms, 5×5×5 k-mesh, 100 bands, k·p interpolation between the k-points): 38 s on 4 vCPUs (AMD EPYC).", "r²SCAN single point with independent-particle optics (12 atoms, 5×5×5 k-mesh, 1 k-point for the optics, 30 empty bands): 11 s on 4 vCPUs (AMD EPYC).", "Together these used 22 vCPU-minutes."]}}